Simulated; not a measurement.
{"formula": "NbGa2", "space_group": "I4_1/amd", "property": "orbital make-up of the electronic states", "method": {"name": "r²SCAN, with Löwdin's projections of the states", "program": "our DFT code", "known_error": "In our tests on 61 crystals, our DFT code and VASP agreed within 0.05 eV on a centre and 1 point on a share nine times in ten, but another choice of orbitals often changes a share by 10 to 60% of itself, and typically moves a centre by 0.1 eV, or by 0.3 for an early metal's d and 0.7 for a metal's p."}, "notes": ["Our DFT code projects the states on free atoms' orbitals, made orthogonal by Löwdin's method, and our own script averages over energy, so counts and shares are approximate.", "A shell's centre is the mean energy of the middle 80% of its filled states, over all its element's atoms, and its marks are the means around their 10% and 90% points. Its count includes its share of the bonds, so a formally empty shell has one too.", "Energies are from the Fermi level, and states are counted down to −17 eV. A shell may have gaps between its marks, so its centre is a mean and needn't be a level. Weight in a distant band can pull a mark far out, and the centre too.", "Densities of states are of both spins, and are converged to about 5%, except beside narrow peaks and in dips. Those at the Fermi level are averaged over about 0.1 eV, so beside a steep edge they take in its tail.", "The rest of the states lies in shells that aren't named, such as most elements' outer s, or in no orbital, as between the atoms. Most metals' empty p shells aren't projected on, so their neighbours' counts and shares take in part of that weight."], "caution": "The crystal's structure or ground state is in some doubt; see the notes after the results.", "structure": {"origin_choice": 2, "cell": {"a": 3.861, "c": 25.905}, "sites": [["Nb", "8e", 0, 0.25, 0.303], ["Ga", "8e", 0, 0.25, 0.1249], ["Ga", "8e", 0, 0.25, 0.7837]], "relaxed_in": "r²SCAN", "starting_structure": "a calculated one from the Alexandria database"}, "values": {"filled_shells": {"Nb 4d": {"electrons_per_atom": 4.5, "centre_eV": -2.65, "lower_mark_eV": -6.4, "upper_mark_eV": -0.7}, "Ga 4s": {"electrons_per_atom": 1.0, "centre_eV": -7.3, "lower_mark_eV": -10.4, "upper_mark_eV": -3.5}, "Ga 4p": {"electrons_per_atom": 2.0, "centre_eV": -4.17, "lower_mark_eV": -8.9, "upper_mark_eV": -1.5}}, "states_at_the_fermi_level_per_eV_per_atom": 0.34, "mean_states_per_eV_per_atom_in_ranges_from_the_fermi_level": {"−1.5 to 0 eV": 0.37, "−0.3 to 0 eV": 0.25, "0 to 0.3 eV": 0.31, "0 to 1.5 eV": 0.61}, "shares_at_the_fermi_level_percent": {"Nb 4d": 67, "Ga 4p": 24, "Ga 4s": 6, "the rest": 3}, "states_at_the_fermi_level_per_eV_per_atom_of_its_element": {"Nb 4d": 0.67, "Ga 4s": 0.03, "Ga 4p": 0.12}}, "ground_state": {"method": "r²SCAN", "program": "our DFT code", "energy_above_hull_meV_per_atom": 39, "magnetic_order": "none"}, "notes_on_the_results": {"notes": ["Within 1.5 eV of the Fermi level the density of states, per eV and atom and averaged over about 0.1 eV, is highest (1.13) at +1.35 eV. Within 1.5 eV of the Fermi level it is lowest (0.19) at −0.30 eV.", "The remaining notes are on the crystal's structure and ground state.", "Another structure of this formula, one built by analogy with a form of TaRh₂, in space group Pnma, lies 39 meV per atom below the crystal."]}, "run_times": {"this_property": ["Our DFT code, r²SCAN single point with density of states (12 atoms, 9×9×9 k-mesh, 17×17×17 k-mesh for the density of states): 71 s on 16 vCPUs (Intel Xeon)."]}}